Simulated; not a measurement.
{"formula": "HfZrAs2Te2", "space_group": "Imm2", "property": "orbital make-up of the electronic states", "method": {"name": "r²SCAN, with Löwdin's projections of the states", "program": "our DFT code", "known_error": "In our tests on 61 crystals, our DFT code and VASP agreed within 0.05 eV on a centre and 1 point on a share nine times in ten, but another choice of orbitals often changes a share by 10 to 60% of itself, and typically moves a centre by 0.1 eV, or by 0.3 for an early metal's d and 0.7 for a metal's p."}, "notes": ["Our DFT code projects the states on free atoms' orbitals, made orthogonal by Löwdin's method, and our own script averages over energy, so counts and shares are approximate.", "A shell's centre is the mean energy of the middle 80% of its filled states, over all its element's atoms, and its marks are the means around their 10% and 90% points. Its count includes its share of the bonds, so a formally empty shell has one too.", "Energies are from the Fermi level, and states are counted down to −17 eV. A shell may have gaps between its marks, so its centre is a mean and needn't be a level. Weight in a distant band can pull a mark far out, and the centre too.", "Densities of states are of both spins, and are converged to about 5%, except beside narrow peaks and in dips. Those at the Fermi level are averaged over about 0.1 eV, so beside a steep edge they take in its tail.", "The rest of the states lies in shells that aren't named, such as most elements' outer s, or in no orbital, as between the atoms. Most metals' empty p shells aren't projected on, so their neighbours' counts and shares take in part of that weight.", "These states are calculated without spin–orbit coupling, which would split Hf 5d and Te 5p."], "values": {"filled_shells": {"Hf 5d": {"electrons_per_atom": 3.0, "centre_eV": -2.85, "lower_mark_eV": null, "upper_mark_eV": -0.7}, "Zr 4d": {"electrons_per_atom": 3.0, "centre_eV": -2.48, "lower_mark_eV": null, "upper_mark_eV": -0.6}, "As 4s": {"electrons_per_atom": 1.7, "centre_eV": -10.61, "lower_mark_eV": -12.9, "upper_mark_eV": -5.4}, "As 4p": {"electrons_per_atom": 3.5, "centre_eV": -3.01, "lower_mark_eV": -6.2, "upper_mark_eV": -1.0}, "Te 5s": {"electrons_per_atom": 1.7, "centre_eV": -11.22, "lower_mark_eV": -12.1, "upper_mark_eV": -8.9}, "Te 5p": {"electrons_per_atom": 4.3, "centre_eV": -2.8, "lower_mark_eV": -5.0, "upper_mark_eV": -1.1}}, "states_at_the_fermi_level_per_eV_per_atom": 0.12, "mean_states_per_eV_per_atom_in_ranges_from_the_fermi_level": {"−1.5 to 0 eV": 0.53, "−0.3 to 0 eV": 0.21, "0 to 0.3 eV": 0.089, "0 to 1.5 eV": 0.22}, "shares_at_the_fermi_level_percent": {"Te 5p": 33, "As 4p": 26, "Zr 4d": 21, "Hf 5d": 17, "the rest": 2}, "states_at_the_fermi_level_per_eV_per_atom_of_its_element": {"Hf 5d": 0.13, "Zr 4d": 0.15, "As 4s": 0.001, "As 4p": 0.096, "Te 5s": 0.002, "Te 5p": 0.12}}, "structure": {"cell": {"a": 3.763, "b": 5.68, "c": 13.36}, "sites": [["Hf", "2a", 0, 0, 0], ["Zr", "2a", 0, 0, 0.2492], ["As", "4d", 0, 0.2817, 0.6236], ["Te", "2b", 0, 0.5, 0.3306], ["Te", "2b", 0, 0.5, 0.9212]], "relaxed_in": "r²SCAN", "starting_structure": "a calculated one from the Open Quantum Materials Database"}, "ground_state": {"method": "r²SCAN", "program": "our DFT code", "energy_above_hull_meV_per_atom": 18, "magnetic_order": "none"}, "notes_on_the_results": {"notes": ["Part of Hf 5d lies far down, among the s bands, which pull its lower mark down to −9.0 eV, so that isn't given as a value.", "Part of Zr 4d lies far down, among the s bands, which pull its lower mark down to −7.8 eV, so that isn't given as a value.", "Within 1.5 eV of the Fermi level the density of states, per eV and atom and averaged over about 0.1 eV, is highest (1.24) at the lower end of that range. Within 1.5 eV of the Fermi level it is lowest (0.087) at +0.10 eV.", "The remaining notes are on the crystal's structure and ground state.", "Spin–orbit coupling takes the ground state's density of states at the Fermi level from 0.12 to 0.08 per eV per atom."]}, "run_times": {"this_property": ["Our DFT code, r²SCAN single point with density of states (6 atoms, 10×10×10 k-mesh, 18×18×18 k-mesh for the density of states): 73 s on 16 vCPUs (AMD EPYC)."]}}